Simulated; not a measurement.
{"formula": "ZrP2S8", "space_group": "P-4n2", "property": "band gap under pressure", "method": {"name": "r²SCAN+rVV10, from cells of slightly less and more volume with the shape and atoms relaxed, at 0 K", "program": "dft", "known_error": "In our tests of r²SCAN on nine mostly stiff crystals without moments, the gap's dE/d ln V was on average 1.0 eV from the measured one and its dE/dP 7 meV per GPa, though a soft crystal's error per GPa can be many times that."}, "notes": ["The remaining notes are on the crystal's structure and ground state.", "The gap in r²SCAN+rVV10 is typically 20 to 30% too narrow, by our tests."], "structure": {"cell": {"a": 12.437, "c": 7.184}, "sites": [["Zr", "4f", 0.0958, 0.4042, 0.25], ["P", "8i", 0.0743, 0.168, 0.0764], ["S", "8i", 0.0055, 0.7834, 0.3007], ["S", "8i", 0.0197, 0.8572, 0.8359], ["S", "8i", 0.0567, 0.5606, 0.4906], ["S", "8i", 0.1848, 0.2746, -0.0044]], "relaxed_in": "r²SCAN+rVV10", "starting_structure": "a guess, made by putting other elements into another crystal's structure, and relaxing or resizing it with learned potentials"}, "values": {"gap_slope_with_pressure_meV_per_GPa": -177, "gap_slope_with_log_volume_eV": 2.78, "least_direct_gap_slope_with_log_volume_eV": 2.78, "hydrostatic_bulk_modulus_GPa": 15.7}, "ground_state": {"method": "r²SCAN+rVV10", "program": "dft", "energy_above_hull_meV_per_atom": 3, "band_gap_eV": 1.6, "magnetic_order": "none"}, "notes_on_the_results": {"notes": ["With 2% less and more volume (steps of 0.02 in ln V), and the shape and atoms relaxed, the pressure changes by +0.34 and −0.28 GPa, which is a bulk modulus of 15.7 GPa. Each 1% of volume changes a by 0.15% and c by 0.70%.", "The r²SCAN+rVV10 gap changes by −59 meV when squeezed and by +53 meV when stretched, so dE/d ln V is 2.78 eV and dE/dP is −177.1 meV per GPa.", "The gap stays direct, so the least direct gap has nearly the same slope."]}, "run_times": {"this_property": ["r²SCAN+rVV10 relaxation in a fixed cell, 7 runs (44 atoms, 54 k-points): from 42 s (3 steps) to 79 s (5 steps) on 16 vCPUs (AMD EPYC), summing to 6.9 min.", "r²SCAN+rVV10 single point with band energies, 3 runs (44 atoms, 8 k-points, bands at 7 k-points): 9 to 13 s each on 16 vCPUs (AMD EPYC), summing to 34 s.", "Together these used 2.0 vCPU-hours."]}}